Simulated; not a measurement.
{"formula": "BaAu4In2", "space_group": "I4/mmm", "property": "band gap", "method": {"name": "HSE06, without phonons or spin–orbit coupling", "program": "dft", "known_error": "In our tests HSE06 closed several narrow gaps, of up to 0.3 eV, and an optical one of 0.75 eV. A zero can also be false where the real crystal has a lower symmetry."}, "values": {"band_gap_eV": 0.0, "band_gap_with_spin_orbit_eV": null}, "structure": {"cell": {"a": 7.309, "c": 5.897}, "sites": [["Ba", "2a", 0, 0, 0], ["Au", "8h", 0.3085, 0.3085, 0], ["In", "4d", 0, 0.5, 0.25]], "relaxed_in": "r²SCAN", "starting_structure": "a calculated one from the Alexandria database"}, "ground_state": {"method": "r²SCAN", "program": "dft", "energy_above_hull_meV_per_atom": 51, "band_gap_eV": 0.0, "band_gap_with_spin_orbit_eV": 0.0, "magnetic_order": "none"}, "notes_on_the_results": {"notes": ["HSE06 with spin–orbit coupling wasn't run, since so plain a metal would have no gap with it either."]}, "run_times": {"this_property": ["HSE06 single point with band energies (7 atoms, 5×5×5 k-mesh, bands at 9 k-points): 20 s on 16 vCPUs (AMD EPYC)."]}}